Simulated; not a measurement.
{"film": "amorphous In–Sn oxide (In:Sn = 9:1)", "defect": "a proton", "series": "Protons in whole cells of amorphous oxides, from film to film", "method": "Plane-wave PAW DFT in our DFT code, at the one k-point (¼, ¼, ¼) and at the film's own fixed lattice. r²SCAN found the structures, with the middle of a smooth cutoff at 330 eV in the searches and then at 540 eV. HSE06, DD-PBE0 and HISS are single points at those structures, at 510 eV. DD-PBE0 has 1/ε∞ = 0.242 of exact exchange, by the film's calculated ε∞, and HISS is a double range-separated hybrid. An even number of electrons was relaxed without spin, and then tested for a lower magnetic state in r²SCAN, but not in the hybrids. \"HSE06, relaxed\" has each structure converged again in HSE06. The search alone was at the k-point (½, ½, ½). A site is named by the metals about its O in the perfect film. The proton was relaxed from three starts on every O, and from more on the lower ones, with no anneal of the film. The hydride was relaxed in holes throughout the cell, and again about the lowest. A minimum or a hop wasn't kept if its atoms that move over 0.5 Å are 20 or more, and form a chain across the cell, and so join their own images. A glass can relax for good when it's disturbed. So at low or limiting minima the defect was undone and the film relaxed, and any gain of over 0.05 eV was added back there, and at each minimum that is nearer to that film than to the first. That test can miss a gain, so a low site may still owe some of its depth to one. It can also find a gain that a form hadn't taken, which puts that form too high. At −1, H was also searched throughout the cell as a hydroxyl beside two electrons that metals trap, mostly by drawing two metals together as the O between them made way, or by making room for a lone pair on any Sn, Sb or Ge. That search was at (¼, ¼, ¼), and passed over any form whose undoing left the glass itself lower. Each such form has its own correction for images. It had no hops, so how fast it arises is unknown. Hops between those minima were then tried in rounds, the likeliest to carry the flow first, by nudged elastic bands or from guessed saddles, and each saddle was converged and relaxed down both sides. It gets the lesser of their gains, and lies no lower than either. A converged elastic band also joins its own ends, at its top, and a low one that failed to was run longer, with twice the images. A band can step over a narrow saddle or a gain, or pass through a minimum or a hop that spans the cell, and so may join its ends too low. The search paired only minima whose O lie within 3.5 Å in the perfect film, and tried at most two hops between two O. But the film can shift two O together, so a last stage also allowed pairs whose O lie further apart, and any hop that was guessed to be low. It tried those that were likely to lower the way across, in up to six rounds. The long-range barrier is the top of the lowest way that was found from a site to its own periodic image, over the cell's lowest site, without the zero-point energy. The diffusivity D is that of one defect in equilibrium on the whole periodic network, as the mean of three axes. The search aims at the lowest way in any direction, so D is often that of one channel, which repeats from cell to cell. Rates are from harmonic transition-state theory with quantum modes and no thermal expansion, times Skodje and Truhlar's tunnelling factor for a parabolic barrier. A prefactor is one saddle's rate divided by exp(−barrier/kT), so it includes the zero-point energy, which the barrier leaves out. Every method's rate has r²SCAN's prefactor, in which any other mode within 15 cm⁻¹ of zero counts as 15. The modes are the whole cell's, at the search's settings. A site's share of the time includes its vibrations' free energy, and a rate from the lowest site counts only for that site's share. Only the sites and saddles that matter most were converged at 540 eV, and have their own hybrids and modes. The rest keep the search's energies, moved as those moved on average, though a hybrid can reorder them by a few tenths of an eV. A step's free energy is never taken as lower than that of either end. Where unconverged minima more than halved D in that way, the weightiest were converged too. A missed hop would make D too low, and a missed deeper site too high. A real film also has rarer and deeper sites than one cell, and other defects that trap, so fewer defects should move more slowly there. A formation energy has the Fermi level at the same method's conduction edge, with the atoms at rest, counts O from ½O₂ and H from ½H₂, and has Kumagai and Oba's correction for a charge's images, as the mean over the cell's converged structures at that charge. The level is the Fermi level at which the lowest forms that were found at the two charges tie, wherever they lie in the cell. It's counted from that edge, so one in the gap is negative. D at the edge is for the Fermi level at the conduction edge, if the proton freely becomes the cell's lowest hydride or, where that was searched, its lowest hydroxyl beside two trapped electrons, which are assumed not to move. It counts H's own three modes in each. A hydride can in fact hop, which may raise it by several decades where the (+1/−1) level is in the gap, while a lower form at −1 would lower it. A metal counts as bonded to O and to H within 2.65 and 2.45 Å for In and 2.6 and 2.35 Å for Sn. A bond to O is broken or made if it passes that by 0.15 Å on both sides.", "film's_making": "The film is modelled by 6 cubic and periodic cells of 153 atoms, with no surface and no hydrogen of their own. They're fully oxidised (In at +3, Sn at +4), so no cation dopes them, and they have no carriers. A learned potential cooled each from a melt, at 30 K/ps from 1,900 to 700 K, at no pressure. Its cations began mixed at random, and cells so small can't show whether they would separate. 6 more of this film's cells were dropped for beginning to crystallise. r²SCAN relaxed the cells to zero pressure, though a cube keeps a shear stress, mostly of 1 to 2 GPa, and aged them: it put a vacancy (neutral, and +2) or a proton at each O, or a hydride beside each metal atom, relaxed, undid that and relaxed again, and kept forms that were over 0.04 eV lower with no O–O or metal–metal bond. A wider search can still find lower ones. A sputtered or ALD film isn't made so, and its structure may differ.", "known_errors": "The following tests are of the same methods in amorphous In–Ga–Zn oxides, and not in this film. In six cells of different compositions, r²SCAN's search went on with more starts at every O and about 70% more hops, but within its limits on which minima it pairs. That moved the barrier by at most 0.04 eV (3%), and D at 300 °C by at most 0.4 of a decade. An anneal by a learned potential, of 32 ps at up to 900 K, then led to a deeper site in two, by 0.12 and 0.18 eV (9 and 15% of the barrier, and about a decade in D), or in all six, by up to 0.5, if changes that span the cell count. In 14 cells the lowest site and the two weightiest saddles were converged again in a cell eight times as large, in r²SCAN at the lower cutoff and with no new search. The heights of 27 saddles moved by 0.12 eV (root mean square; 9% of the mean barrier), and by up to 0.3, while 1 didn't converge. None of those cells was of lowered density. Some of a site's depth in a hybrid may be a gain of the film's that r²SCAN lacks. The remaining tests were of single hops in such films. At the full cutoff and with opposite finite differences, 12 hops' r²SCAN prefactors moved by 0.08 of a decade (root mean square; 20%), but the harmonic approximation itself wasn't tested. At the same structures, 31 r²SCAN barriers differed in VASP by 0.05 eV (root mean square; 6%). Against the RPA at the same structures, 36 barriers of defects with H were on average 12% lower in r²SCAN, and 7 to 8% in HSE06 and DD-PBE0, while HISS's scattered by 12%. For 24 of bare vacancies, the root mean square difference was 5% in HSE06 and DD-PBE0, 10% in r²SCAN and 14% in HISS.", "lab_check": "Nothing that this method gives for defects in this film has been checked against measurements. Against six measured amorphous oxides with Sn or Mg, HSE06's gaps were on average 31% too narrow, and HISS's and DD-PBE0's 12 and 15% off (root mean squares). What follows is of the same method in oxides of In, Ga and Zn alone. For H⁺ in crystalline In₂O₃, HSE06's diffusivity at 450 °C was 6 times the measured one, within our bar of 30 times, but its activation energy was 44% (0.21 eV) too high, which misses our bar of 25%. In amorphous InGaZnO₄, HSE06's diffusivity (a geometric mean of eight cells) was off from four measured ones by a factor of 12 (from the logarithms' root mean square), within the bar of 30, being about 12 times too low at 100 °C and 19 times too high at 400. Its activation energy was 54% (0.44 eV) over the slope through those four, which misses the bar of 25%, and the other methods' were 46 to 68% over. The search was widened after the first comparison, in which HSE06 had a factor of 14 and 61%. The four are from one study, by way of a later paper's figure, of films rich in H whose ratio we took to be 1:1:1, and don't lie on one line: deuterium's slope up to 200 °C is 0.89 eV, and H's from 300 °C is 1.29. In crystalline ZnO, where we set no bar as measured slopes disagree, HSE06's diffusivity at 300 °C was about 85 times two measured ones, which traps may lower. Models of films' anneals and transistors' drift that were built on like calculations have missed their tests against measurements.", "cell": {"name": "cell 1", "atoms": "In54 Sn6 O93", "side_Å": 12.66, "film's_density_g/cm³": 6.94, "defects_per_cm³": "5e+20"}, "search": "420 relaxations and 368 tried hops (8 of them in the last stage) gave 308 minima and 304 saddles that were kept. Of those, 6 sites and 9 tops were converged at 540 eV and kept, which in r²SCAN at 300 °C have 98% of the defect's time and 67% of the resistance. The main ones are given.", "lowest_sites": [{"site": "O 73 (In3)", "hydrogen": [{"nearest_O_Å": 1.009, "next_O_Å": 1.55, "between_those_O_Å": 2.52, "nearest_O's_metals": "In at 2.14 Å (5 O), In at 2.33 Å (6 O), In at 2.36 Å (6 O)", "Bader_charge_e": 0.62}], "film's_change": {"furthest_move": "O by 1.05 Å", "move_over_0.5_Å": "3 O", "bonds_broken": "1 In–O", "bonds_made": "1 In–O"}, "over_the_lowest_eV": {"r²SCAN": 0.0, "HSE06": 0.0, "DD-PBE0": 0.0, "HISS": 0.0, "HSE06, relaxed": 0.0}, "share_of_the_defect's_time_in_r²SCAN": {"100 °C": "8%", "400 °C": "2%"}}, {"site": "O 73 (In3)", "hydrogen": [{"nearest_O_Å": 1.007, "next_O_Å": 1.57, "between_those_O_Å": 2.52, "nearest_O's_metals": "In at 2.15 Å (5 O), In at 2.30 Å (6 O), In at 2.37 Å (6 O)", "Bader_charge_e": 0.62}], "film's_change": {"furthest_move": "O by 0.49 Å"}, "over_the_lowest_eV": {"r²SCAN": 0.05, "HSE06": 0.06, "DD-PBE0": 0.06, "HISS": 0.08, "HSE06, relaxed": 0.0}, "share_of_the_defect's_time_in_r²SCAN": {"100 °C": "9%", "400 °C": "5%"}, "notes": ["Converging it again in HSE06 moved an atom by 1.0 Å, to the same structure as another site, so the two count once in relaxed HSE06."]}, {"site": "O 135 (In3)", "hydrogen": [{"nearest_O_Å": 1.01, "next_O_Å": 1.58, "between_those_O_Å": 2.58, "nearest_O's_metals": "In at 2.17 Å (5 O), In at 2.22 Å (5 O), In at 2.36 Å (5 O)", "Bader_charge_e": 0.62}], "film's_change": {"furthest_move": "In by 0.76 Å", "move_over_0.5_Å": "1 In", "bonds_made": "1 In–O"}, "over_the_lowest_eV": {"r²SCAN": 0.13, "HSE06": 0.34, "DD-PBE0": 0.32, "HISS": 0.55, "HSE06, relaxed": 0.29}, "share_of_the_defect's_time_in_r²SCAN": {"100 °C": "72%", "400 °C": "76%"}, "notes": ["Converging it again in HSE06 moved an atom by 0.9 Å, to the same structure as another site, so the two count once in relaxed HSE06."]}], "lowest_way_across_in_r²SCAN": {"steps": 19, "sites": "O 76 (In4), O 71 (In3), O 128 (In3), O 97 (In3Sn), O 98 (In2Sn), O 95 (In4), O 131 (In4), O 139 (In2Sn), O 72 (In4), O 76 (In4)"}, "limiting_steps": [{"step": "the proton turns on its O", "top": "a saddle", "sites": ["In2Sn"], "H_moves_Å": 1.19, "film's_change": {"furthest_move": "In by 1.14 Å", "move_over_0.5_Å": "1 In and 2 O", "bonds_broken": "1 In–O", "bonds_made": "2 In–O and 1 Sn–O"}, "hydrogen": [{"nearest_O_Å": 0.967, "next_O_Å": 2.01, "between_those_O_Å": 2.67, "nearest_O's_metals": "Sn at 2.06 Å (6 O), In at 2.20 Å (6 O)", "Bader_charge_e": 0.58}], "atoms_within_3.5_Å_of_the_moving_H_xyz": "H 0.00 0.00 0.00; O 0.44 0.34 0.79; O -0.22 1.07 -1.68; Sn 0.20 2.37 0.52; O -2.32 -0.79 -0.13; In 1.26 -0.25 -2.43; O 1.46 -2.01 -1.19; In -1.38 -2.01 1.31; In 2.63 0.13 0.91; In -1.87 -0.30 -2.08; O -1.77 2.35 0.26; O -1.90 -0.38 2.45; O 0.57 -2.41 1.94; O 2.88 0.53 -1.23; O 2.31 2.27 0.90; In -3.16 0.74 1.14", "imaginary_wavenumber_cm⁻¹": 58, "over_the_lowest_site_eV": {"r²SCAN": 1.2, "HSE06": 1.25, "DD-PBE0": 1.24, "HISS": 1.32, "HSE06, relaxed": 1.18}, "prefactor_from_r²SCAN's_lowest_site_THz": {"100 °C": 81.0, "200 °C": 87.0, "300 °C": 93.0, "400 °C": 99.0}, "share_of_the_network's_resistance_in_r²SCAN": {"100 °C": "34%", "400 °C": "6%"}}, {"step": "the proton moves to another O", "top": "a saddle", "sites": ["In4", "In4"], "H_moves_Å": 2.66, "film's_change": {"furthest_move": "O by 1.27 Å", "move_over_0.5_Å": "3 O and 2 In", "bonds_broken": "3 In–O", "bonds_made": "1 In–O"}, "hydrogen": [{"nearest_O_Å": 1.148, "next_O_Å": 1.37, "between_those_O_Å": 2.51, "nearest_O's_metals": "In at 2.20 Å (5 O), In at 2.23 Å (6 O), In at 2.27 Å (5 O)", "Bader_charge_e": 0.58}], "atoms_within_3.5_Å_of_the_moving_H_xyz": "H 0.00 0.00 0.00; O -0.24 -0.18 1.11; O 0.19 0.14 -1.35; In -2.07 0.78 0.37; In 2.00 -1.06 -0.65; O -0.76 2.42 0.22; O 0.31 -2.51 -0.66; In 1.41 2.26 0.46; O -2.42 -1.11 -0.59; In -0.05 -2.39 1.42; In -1.00 -1.59 -2.11; O 2.84 0.83 -0.15; In 0.21 0.48 3.23; O 2.15 -2.23 1.29; O 0.75 2.34 2.49; In 0.07 2.01 -2.86", "imaginary_wavenumber_cm⁻¹": 778, "over_the_lowest_site_eV": {"r²SCAN": 1.31, "HSE06": 1.44, "DD-PBE0": 1.43, "HISS": 1.64, "HSE06, relaxed": 1.44}, "prefactor_from_r²SCAN's_lowest_site_THz": {"100 °C": 7500.0, "200 °C": 3200.0, "300 °C": 2000.0, "400 °C": 1400.0}, "share_of_the_network's_resistance_in_r²SCAN": {"100 °C": "23%", "400 °C": "26%"}, "sets_the_barrier_in": ["r²SCAN", "HSE06", "DD-PBE0"]}, {"step": "the proton turns on its O", "top": "a saddle", "sites": ["In2Sn"], "H_moves_Å": 1.21, "film's_change": {"furthest_move": "O by 0.25 Å"}, "hydrogen": [{"nearest_O_Å": 0.962, "next_O_Å": 2.36, "between_those_O_Å": 3.24, "nearest_O's_metals": "Sn at 2.03 Å (6 O), In at 2.17 Å (6 O)", "Bader_charge_e": 0.59}], "atoms_within_3.5_Å_of_the_moving_H_xyz": "H 0.00 0.00 0.00; O 0.74 0.61 0.08; O -2.12 -0.61 -0.83; O -1.65 -0.17 1.69; In -1.44 -1.98 0.69; O 0.60 -2.21 1.22; Sn 0.37 2.55 -0.37; O 0.02 1.41 -2.38; In 2.90 0.39 0.17; O -1.63 2.53 -0.52; In -2.96 0.94 0.41; O 1.70 -1.81 -1.94; In -1.63 -0.02 -2.73; O 2.29 0.41 2.26; In 1.46 -0.02 -3.08", "imaginary_wavenumber_cm⁻¹": 321, "over_the_lowest_site_eV": {"r²SCAN": 1.18, "HSE06": 1.23, "DD-PBE0": 1.22, "HISS": 1.28, "HSE06, relaxed": 1.18}, "prefactor_from_r²SCAN's_lowest_site_THz": {"100 °C": 81.0, "200 °C": 81.0, "300 °C": 84.0, "400 °C": 88.0}, "share_of_the_network's_resistance_in_r²SCAN": {"100 °C": "17%", "400 °C": "5%"}}, {"step": "the proton moves to another O", "top": "a saddle", "sites": ["In3", "In2Sn"], "H_moves_Å": 3.44, "film's_change": {"furthest_move": "O by 1.08 Å", "move_over_0.5_Å": "3 O and 1 In", "bonds_broken": "3 In–O", "bonds_made": "1 In–O"}, "hydrogen": [{"nearest_O_Å": 1.205, "next_O_Å": 1.26, "between_those_O_Å": 2.43, "nearest_O's_metals": "In at 2.13 Å (6 O), In at 2.14 Å (5 O), In at 2.40 Å (6 O)", "Bader_charge_e": 0.58}], "atoms_within_3.5_Å_of_the_moving_H_xyz": "H 0.00 0.00 0.00; O -0.37 -0.24 1.12; O 0.38 0.62 -1.03; In -0.43 2.04 0.40; Sn 0.68 -1.17 -1.93; O 2.09 -1.17 -0.43; In 1.48 -0.77 2.05; O -1.14 -1.92 -1.48; O -2.16 1.42 -0.77; O 0.85 2.21 1.95; In -2.84 -0.62 -1.21; In -1.72 -1.49 2.22", "imaginary_wavenumber_cm⁻¹": 1018, "over_the_lowest_site_eV": {"r²SCAN": 1.37, "HSE06": 1.45, "DD-PBE0": 1.44, "HISS": 1.61, "HSE06, relaxed": 1.42}, "prefactor_from_r²SCAN's_lowest_site_THz": {"100 °C": 30000.0, "200 °C": 12000.0, "300 °C": 6800.0, "400 °C": 4800.0}, "share_of_the_network's_resistance_in_r²SCAN": {"100 °C": "0%", "400 °C": "2%"}, "sets_the_barrier_in": ["HISS", "HSE06, relaxed"]}], "long-range_barrier_eV": {"r²SCAN": 1.31, "HSE06": 1.44, "DD-PBE0": 1.43, "HISS": 1.61, "HSE06, relaxed": 1.42}, "its_range_across_methods": {"eV": 0.29, "percent_of_their_mean": 20}, "that_barrier_plus_the_lowest_site's_formation_energy_eV": {"r²SCAN": -0.48, "HSE06": -0.35, "DD-PBE0": -0.08, "HISS": 0.03, "HSE06, relaxed": -0.31}, "level_(+1/−1)_between_the_lowest_forms,_with_H⁻_alone_at_−1,_from_the_conduction_edge_eV": {"r²SCAN": 1.67, "HSE06": 1.65, "DD-PBE0": 1.37, "HISS": 1.34, "HSE06, relaxed": 1.58}, "that_level_with_the_lower_of_H⁻_and_a_hydroxyl_beside_two_trapped_electrons_eV": {"r²SCAN": 1.32, "HSE06": 1.24, "DD-PBE0": 0.96, "HISS": 0.96, "HSE06, relaxed": 1.19}, "methods_agree_on_that_one's_sign": true, "diffusivity": {"100 °C": {"log10_of_D_in_cm²/s": {"r²SCAN": -17.8, "HSE06": -18.3, "DD-PBE0": -18.2, "HISS": -20.5, "HSE06, relaxed": -17.9}, "range_in_decades": 2.7, "log10_of_D_at_the_edge": "the same", "proton's_over_deuteron's_in_r²SCAN": 1.6}, "200 °C": {"log10_of_D_in_cm²/s": {"r²SCAN": -14.5, "HSE06": -14.6, "DD-PBE0": -14.5, "HISS": -16.3, "HSE06, relaxed": -14.2}, "range_in_decades": 2.1, "log10_of_D_at_the_edge": "the same", "proton's_over_deuteron's_in_r²SCAN": 1.5}, "300 °C": {"log10_of_D_in_cm²/s": {"r²SCAN": -12.4, "HSE06": -12.2, "DD-PBE0": -12.1, "HISS": -13.4, "HSE06, relaxed": -11.7}, "range_in_decades": 1.7, "log10_of_D_at_the_edge": "the same", "proton's_over_deuteron's_in_r²SCAN": 1.4}, "400 °C": {"log10_of_D_in_cm²/s": {"r²SCAN": -10.8, "HSE06": -10.5, "DD-PBE0": -10.5, "HISS": -11.5, "HSE06, relaxed": -10.1}, "range_in_decades": 1.4, "log10_of_D_at_the_edge": "the same", "proton's_over_deuteron's_in_r²SCAN": 1.4}}, "Arrhenius_fit_of_D": {"activation_energy_eV": {"r²SCAN": 1.16, "HSE06": 1.29, "DD-PBE0": 1.27, "HISS": 1.51, "HSE06, relaxed": 1.31}, "log10_of_D0_in_cm²/s": {"r²SCAN": -2.2, "HSE06": -0.9, "DD-PBE0": -1.0, "HISS": -0.2, "HSE06, relaxed": -0.2}}, "notes": ["The defect was undone at 53 minima of charge +1, and the film gained under 0.05 eV at each.", "The last stage ended with some hops still worth trying."], "run_times": ["rough r²SCAN relaxations of a search, in our DFT code, 59 runs (153 atoms): 31 to 460 s each on 4 vCPUs (AMD EPYC, AMD EPYC 9755, Intel Xeon).", "rough r²SCAN searches for saddles, from guesses or nudged elastic bands, with their descents, in our DFT code, 367 runs (154 atoms): 82 to 4,413 s each on 4 vCPUs (AMD EPYC, AMD EPYC 9755, Intel Xeon).", "r²SCAN relaxation and single point, in our DFT code, 6 runs (154 atoms): 165 to 613 s each on 8 vCPUs (AMD EPYC, Intel Xeon).", "single points in HSE06, DD-PBE0, HISS, with the search for lower states, in our DFT code, 15 runs (154 atoms): 36 to 46 s each on one H100.", "HSE06 relaxation and single point, in our DFT code, 6 runs (154 atoms): 21 to 31 s each on one H100.", "the whole cell's rough r²SCAN force constants, by finite differences, in our DFT code, 15 runs (154 atoms): 110 to 150 s each on one H100.", "r²SCAN saddle search and single point, in our DFT code, 9 runs (154 atoms): 214 to 1,067 s each on 8 vCPUs (AMD EPYC, AMD EPYC 9755, Intel Xeon).", "HSE06 saddle search and single point, in our DFT code, 9 runs (154 atoms): 27 to 45 s each on one H100.", "the molecule H₂ in each method, in our DFT code (2 atoms): 97 s on 8 vCPUs (AMD EPYC)."]}